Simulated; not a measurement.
{"material": "In₀.₁₂₅Al₀.₈₇₅N/AlN on Al₀.₃₇₅Ga₀.₆₂₅N(0001)", "family": "junctions of wurtzite nitrides and oxides", "design": {"substrate": "Al0.375Ga0.625N", "face": "0001", "first": "In0.125Al0.875N", "second": "AlN"}, "junction": "In₀.₁₂₅Al₀.₈₇₅N/AlN on Al₀.₃₇₅Ga₀.₆₂₅N(0001)", "substrate": "Al0.375Ga0.625N", "face": "0001", "method": "VASP. Each layer is strained to the substrate's lattice and relaxed in r²SCAN+rVV10. Its band edges are HSE06's, plus the shift that spin–orbit coupling gives the valence edge in r²SCAN. A superlattice of the two, relaxed in r²SCAN, lines them up. An alloy's conduction edge is the centre of its lowest unfolded valley.", "check_against_measurements": {"summary": "Against ten measured wurtzite junctions, all with GaN or ZnO as one side, changes in the barrier for holes were worse than predicting none. That comes from ScAlN on GaN, which missed a second-hand value (Jin et al., 2020, as quoted by Lonergan et al., 2026) by 0.79 eV. Our DFT code gives the same barrier within 0.01, and the cause is unchecked. Scandium was left out of these rules after that was seen. The other nine missed by 0.07 on average, where their measured barriers average only 0.11 and none is over 0.25, so they miss the bar too. Of four barriers for electrons, two came out at about half the measured value, and one at over twice it. Larger barriers are unchecked, and the gaps weren't scored.", "properties": {"barrier for electrons": {"bar": "missed, with only four measured junctions against the six needed, which were 0.18 eV off on barriers that average 0.33", "least_change_taken_as_resolved": "0.35 eV"}, "barrier for holes": {"bar": "missed, with an error in a change of 0.25 eV, or 0.09 without one junction with scandium, where predicting no change has 0.17 and the bar is half of that", "least_change_taken_as_resolved": "0.35 eV"}}, "failed": {"barrier for holes, counting one junction with scandium, which was then left out of the family": "an error in a change of 0.25 eV, against a bar of 0.09 and 0.17 for predicting no change"}}, "limits": "The atoms are at rest and the interfaces abrupt. Each layer is taken as coherent and uniform, whether or not it could be grown so. This method's gaps are mostly too small, by up to about 0.3 eV in cubic III–V compounds, 0.5 in cubic II–VI ones and 0.9 in ZnO, so it can close a narrow gap that is really open. On this polar face the layers' polarisation gives them fields. The barriers are the steps at the interfaces, without those. An alloy's small cell can split its top valence bands without any strain, which lifts its valence edge. The small cell also mixes the valleys, so the conduction edge can lie 0.3 eV above the cell's lowest level, and is then uncertain by about 0.1. The line-up is the mean over two cuts of the alloy's cell, of which the first is shown.", "definition": "A barrier is the step in energy that a carrier meets in passing from the first layer into the second, as the mean of the superlattice's two interfaces. For electrons it is the second layer's conduction edge less the first's, and for holes the first layer's valence edge less the second's.", "barriers_eV": {"HSE06": {"electrons": 0.814, "holes": 0.066}, "HSE06 with spin–orbit coupling": {"electrons": 0.814, "holes": 0.066}}, "alignment_as_calculated": "of type I, with both carriers in the first layer, though its smaller barrier is near enough to zero for the method's error to change the type", "fields_along_0001_in_the_superlattices_layers_MV_per_cm": [-2.6, 3.7], "first_layer": {"material": "In0.125Al0.875N", "cell": "one special quasirandom structure of 32 atoms", "unstrained_a_by_Vegards_law_A": 3.157, "mean_strain_in_plane_percent": -0.16, "strain_along_growth_axis_percent": 0.23, "mean_tensile_stress_in_plane_GPa": -0.6, "mean_bond_lengths_A": {"Al–N": 1.9, "In–N": 2.09}, "band_gap_eV": {"HSE06": 4.407, "HSE06 with spin–orbit coupling": 4.406}, "HSE06_valleys_above_conduction_edge_eV": {"Γ": [0.0], "U": [1.38, 1.4, 1.38], "K": [1.67], "M": [2.22, 2.25, 2.22]}, "r2SCAN_splitting_of_top_two_valence_bands_by_strain_and_the_cells_low_symmetry_eV": 0.1, "structure_before_relaxing": {"cell_A": [[6.304, 0.0, 0.0], [-3.152, 5.459, 0.0], [0.0, 0.0, 10.136]], "symbols": ["In", "N", "Al", "N", "Al", "N", "Al", "N", "Al", "N", "In", "N", "Al", "N", "Al", "N", "Al", "N", "Al", "N", "Al", "N", "Al", "N", "Al", "N", "Al", "N", "Al", "N", "Al", "N"], "positions_A": [[-0.0, 1.82, 1.267], [-0.0, 1.82, 3.167], [1.576, 0.91, 3.801], [1.576, 0.91, 0.633], [-0.0, 1.82, 6.335], [-0.0, 1.82, 8.235], [1.576, 0.91, 8.869], [1.576, 0.91, 5.701], [-1.576, 4.55, 1.267], [-1.576, 4.55, 3.167], [-0.0, 3.64, 3.801], [-0.0, 3.64, 0.633], [-1.576, 4.55, 6.335], [-1.576, 4.55, 8.235], [-0.0, 3.64, 8.869], [-0.0, 3.64, 5.701], [3.152, 1.82, 1.267], [3.152, 1.82, 3.167], [4.728, 0.91, 3.801], [4.728, 0.91, 0.633], [3.152, 1.82, 6.335], [3.152, 1.82, 8.235], [4.728, 0.91, 8.869], [4.728, 0.91, 5.701], [1.576, 4.55, 1.267], [1.576, 4.55, 3.167], [3.152, 3.64, 3.801], [3.152, 3.64, 0.633], [1.576, 4.55, 6.335], [1.576, 4.55, 8.235], [3.152, 3.64, 8.869], [3.152, 3.64, 5.701]]}, "structure_after_relaxing": {"cell_A": [[6.304, 0.0, 0.0], [-3.152, 5.459, 0.0], [0.0, 0.0, 10.149]], "symbols": ["In", "N", "Al", "N", "Al", "N", "Al", "N", "Al", "N", "In", "N", "Al", "N", "Al", "N", "Al", "N", "Al", "N", "Al", "N", "Al", "N", "Al", "N", "Al", "N", "Al", "N", "Al", "N"], "positions_A": [[-0.0, 1.807, 1.239], [-0.0, 1.685, 3.349], [1.585, 0.895, 3.837], [1.712, 0.85, 0.551], [-0.0, 1.787, 6.378], [-0.0, 1.803, 8.292], [1.6, 0.903, 8.83], [1.586, 0.889, 5.754], [-1.582, 4.568, 1.194], [-1.699, 4.635, 3.093], [0.0, 3.69, 3.856], [0.0, 3.785, 0.57], [-1.601, 4.546, 6.388], [-1.601, 4.547, 8.27], [0.0, 3.657, 8.816], [0.0, 3.636, 5.975], [3.152, 1.809, 1.24], [3.152, 1.817, 3.191], [4.719, 0.895, 3.837], [4.592, 0.85, 0.551], [3.152, 1.822, 6.324], [3.152, 1.832, 8.218], [4.704, 0.903, 8.83], [4.718, 0.889, 5.754], [1.582, 4.568, 1.194], [1.699, 4.635, 3.093], [3.152, 3.658, 3.762], [3.152, 3.627, 0.628], [1.601, 4.546, 6.388], [1.601, 4.547, 8.27], [3.152, 3.628, 8.868], [3.152, 3.641, 5.698]]}}, "second_layer": {"material": "AlN", "cell": "four atoms", "unstrained_a_by_Vegards_law_A": 3.102, "mean_strain_in_plane_percent": 1.61, "strain_along_growth_axis_percent": -0.95, "mean_tensile_stress_in_plane_GPa": 7.5, "mean_bond_lengths_A": {"Al–N": 1.903}, "band_gap_eV": {"HSE06": 5.286, "HSE06 with spin–orbit coupling": 5.286}, "HSE06_valleys_above_conduction_edge_eV": {"Γ": [0.0], "U": [0.9, 0.9, 0.9], "K": [1.05], "M": [1.56, 1.56, 1.56]}, "r2SCAN_splitting_of_top_two_valence_bands_eV": 0.424, "structure_before_relaxing": {"cell_A": [[3.152, 0.0, 0.0], [-1.576, 2.73, 0.0], [0.0, 0.0, 4.923]], "symbols": ["Al", "N", "Al", "N"], "positions_A": [[-0.0, 1.82, 1.231], [-0.0, 1.82, 3.077], [1.576, 0.91, 3.692], [1.576, 0.91, 0.615]]}, "structure_after_relaxing": {"cell_A": [[3.152, 0.0, 0.0], [-1.576, 2.73, 0.0], [0.0, 0.0, 4.923]], "symbols": ["Al", "N", "Al", "N"], "positions_A": [[0.0, 1.82, 1.203], [-0.0, 1.82, 3.104], [1.576, 0.91, 3.665], [1.576, 0.91, 0.643]]}}, "superlattice_before_relaxing": {"cell_A": [[6.304, 0.0, 0.0], [-3.152, 5.459, 0.0], [0.0, 0.0, 29.993]], "symbols": ["In", "N", "Al", "N", "Al", "N", "Al", "N", "Al", "N", "In", "N", "Al", "N", "Al", "N", "Al", "N", "Al", "N", "Al", "N", "Al", "N", "Al", "N", "Al", "N", "Al", "N", "Al", "N", "In", "N", "Al", "N", "Al", "N", "In", "N", "Al", "N", "Al", "N", "Al", "N", "Al", "N", "Al", "N", "Al", "N", "Al", "N", "Al", "N", "Al", "N", "Al", "N", "Al", "N", "Al", "N", "Al", "N", "Al", "N", "Al", "N", "Al", "N", "Al", "N", "Al", "N", "Al", "N", "Al", "N", "Al", "N", "Al", "N", "Al", "N", "Al", "N", "Al", "N", "Al", "N", "Al", "N", "Al", "N"], "positions_A": [[-0.0, 1.807, 1.239], [-0.0, 1.685, 3.349], [1.585, 0.895, 3.837], [1.712, 0.85, 0.551], [-0.0, 1.787, 6.378], [-0.0, 1.803, 8.292], [1.6, 0.903, 8.83], [1.586, 0.889, 5.754], [-1.582, 4.568, 1.194], [-1.699, 4.635, 3.093], [-0.0, 3.69, 3.856], [-0.0, 3.785, 0.57], [-1.601, 4.546, 6.388], [-1.601, 4.547, 8.27], [-0.0, 3.657, 8.816], [-0.0, 3.636, 5.975], [3.152, 1.809, 1.24], [3.152, 1.817, 3.191], [4.719, 0.895, 3.837], [4.592, 0.85, 0.551], [3.152, 1.822, 6.324], [3.152, 1.832, 8.218], [4.704, 0.903, 8.83], [4.718, 0.889, 5.754], [1.582, 4.568, 1.194], [1.699, 4.635, 3.093], [3.152, 3.658, 3.762], [3.152, 3.627, 0.628], [1.601, 4.546, 6.388], [1.601, 4.547, 8.27], [3.152, 3.628, 8.868], [3.152, 3.641, 5.698], [-0.0, 1.807, 11.388], [-0.0, 1.685, 13.498], [1.585, 0.895, 13.986], [1.712, 0.85, 10.7], [-1.582, 4.568, 11.343], [-1.699, 4.635, 13.242], [-0.0, 3.69, 14.005], [-0.0, 3.785, 10.719], [3.152, 1.809, 11.389], [3.152, 1.817, 13.34], [4.719, 0.895, 13.986], [4.592, 0.85, 10.7], [1.582, 4.568, 11.343], [1.699, 4.635, 13.242], [3.152, 3.658, 13.912], [3.152, 3.627, 10.777], [0.0, 1.82, 16.427], [0.0, 1.82, 18.328], [1.576, 0.91, 18.889], [1.576, 0.91, 15.867], [0.0, 1.82, 21.35], [0.0, 1.82, 23.251], [1.576, 0.91, 23.812], [1.576, 0.91, 20.79], [0.0, 1.82, 26.273], [0.0, 1.82, 28.174], [1.576, 0.91, 28.735], [1.576, 0.91, 25.713], [-1.576, 4.55, 16.427], [-1.576, 4.55, 18.328], [0.0, 3.64, 18.889], [0.0, 3.64, 15.867], [-1.576, 4.55, 21.35], [-1.576, 4.55, 23.251], [0.0, 3.64, 23.812], [0.0, 3.64, 20.79], [-1.576, 4.55, 26.273], [-1.576, 4.55, 28.174], [0.0, 3.64, 28.735], [0.0, 3.64, 25.713], [3.152, 1.82, 16.427], [3.152, 1.82, 18.328], [4.728, 0.91, 18.889], [4.728, 0.91, 15.867], [3.152, 1.82, 21.35], [3.152, 1.82, 23.251], [4.728, 0.91, 23.812], [4.728, 0.91, 20.79], [3.152, 1.82, 26.273], [3.152, 1.82, 28.174], [4.728, 0.91, 28.735], [4.728, 0.91, 25.713], [1.576, 4.55, 16.427], [1.576, 4.55, 18.328], [3.152, 3.64, 18.889], [3.152, 3.64, 15.867], [1.576, 4.55, 21.35], [1.576, 4.55, 23.251], [3.152, 3.64, 23.812], [3.152, 3.64, 20.79], [1.576, 4.55, 26.273], [1.576, 4.55, 28.174], [3.152, 3.64, 28.735], [3.152, 3.64, 25.713]]}, "superlattice_after_relaxing": {"cell_A": [[6.304, 0.0, 0.0], [-3.152, 5.459, 0.0], [0.0, 0.0, 29.993]], "symbols": ["In", "N", "Al", "N", "Al", "N", "Al", "N", "Al", "N", "In", "N", "Al", "N", "Al", "N", "Al", "N", "Al", "N", "Al", "N", "Al", "N", "Al", "N", "Al", "N", "Al", "N", "Al", "N", "In", "N", "Al", "N", "Al", "N", "In", "N", "Al", "N", "Al", "N", "Al", "N", "Al", "N", "Al", "N", "Al", "N", "Al", "N", "Al", "N", "Al", "N", "Al", "N", "Al", "N", "Al", "N", "Al", "N", "Al", "N", "Al", "N", "Al", "N", "Al", "N", "Al", "N", "Al", "N", "Al", "N", "Al", "N", "Al", "N", "Al", "N", "Al", "N", "Al", "N", "Al", "N", "Al", "N", "Al", "N"], "positions_A": [[0.0, 1.808, 1.262], [0.0, 1.69, 3.373], [1.586, 0.901, 3.849], [1.711, 0.852, 0.585], [0.0, 1.79, 6.373], [0.0, 1.805, 8.287], [1.6, 0.905, 8.813], [1.587, 0.893, 5.764], [-1.586, 4.574, 1.224], [-1.702, 4.64, 3.12], [-0.0, 3.694, 3.862], [-0.0, 3.792, 0.626], [-1.6, 4.549, 6.385], [-1.602, 4.55, 8.265], [0.0, 3.66, 8.797], [0.0, 3.639, 5.982], [3.152, 1.815, 1.258], [3.152, 1.823, 3.211], [4.718, 0.901, 3.849], [4.593, 0.852, 0.585], [3.152, 1.825, 6.323], [3.152, 1.835, 8.214], [4.704, 0.905, 8.813], [4.717, 0.893, 5.764], [1.586, 4.574, 1.224], [1.702, 4.64, 3.12], [3.152, 3.662, 3.779], [3.152, 3.635, 0.656], [1.6, 4.549, 6.385], [1.602, 4.55, 8.265], [3.152, 3.631, 8.851], [3.152, 3.644, 5.71], [0.0, 1.808, 11.353], [0.0, 1.685, 13.465], [1.587, 0.896, 13.939], [1.713, 0.851, 10.682], [-1.583, 4.569, 11.312], [-1.703, 4.635, 13.21], [-0.0, 3.691, 13.949], [-0.0, 3.787, 10.701], [3.152, 1.812, 11.359], [3.152, 1.82, 13.306], [4.717, 0.896, 13.939], [4.591, 0.851, 10.682], [1.583, 4.569, 11.312], [1.703, 4.635, 13.21], [3.152, 3.657, 13.872], [3.152, 3.628, 10.757], [-0.0, 1.783, 16.444], [-0.0, 1.793, 18.34], [1.577, 0.905, 18.91], [1.59, 0.887, 15.85], [-0.0, 1.819, 21.354], [-0.0, 1.82, 23.246], [1.573, 0.909, 23.814], [1.579, 0.908, 20.798], [-0.0, 1.824, 26.284], [0.0, 1.828, 28.191], [1.601, 0.908, 28.707], [1.572, 0.912, 25.707], [-1.596, 4.547, 16.476], [-1.594, 4.548, 18.359], [-0.0, 3.628, 18.876], [-0.0, 3.635, 16.068], [-1.571, 4.545, 21.354], [-1.573, 4.549, 23.246], [-0.0, 3.637, 23.814], [-0.0, 3.634, 20.78], [-1.58, 4.548, 26.262], [-1.583, 4.549, 28.15], [-0.0, 3.669, 28.728], [-0.0, 3.639, 25.706], [3.152, 1.815, 16.422], [3.152, 1.818, 18.324], [4.727, 0.905, 18.91], [4.714, 0.887, 15.85], [3.152, 1.814, 21.369], [3.152, 1.816, 23.257], [4.731, 0.909, 23.814], [4.725, 0.908, 20.798], [3.152, 1.828, 26.251], [3.152, 1.836, 28.132], [4.703, 0.908, 28.707], [4.732, 0.912, 25.707], [1.596, 4.547, 16.476], [1.594, 4.548, 18.359], [3.152, 3.63, 18.925], [3.152, 3.637, 15.811], [1.571, 4.545, 21.354], [1.573, 4.549, 23.246], [3.152, 3.641, 23.802], [3.152, 3.631, 20.809], [1.58, 4.548, 26.262], [1.583, 4.549, 28.15], [3.152, 3.638, 28.733], [3.152, 3.644, 25.689]]}, "run_times": ["r²SCAN+rVV10 relaxation of a strained layer in VASP, 2 runs (4 to 32 atoms): 59 to 2,722 s each on 16 vCPUs (AMD EPYC, Intel Xeon).", "r²SCAN and HSE06 levels of a strained layer in VASP, 2 runs (4 to 32 atoms): 68 to 995 s each on 16 vCPUs (AMD EPYC, Intel Xeon).", "r²SCAN levels of a strained layer, without and with spin–orbit coupling, in VASP, 2 runs (4 to 32 atoms): 30 to 593 s each on 16 vCPUs (AMD EPYC).", "r²SCAN relaxation of the superlattice in VASP, 2 runs (96 atoms): 714 to 1,364 s each on 60 vCPUs (AMD EPYC)."]}